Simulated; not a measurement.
{"formula": "LaCuOS", "space_group": "P4/nmm", "property": "doping limits", "method": {"name": "r²SCAN supercells of the charged native defects, at one k-point, corrected for their size, and set against HSE06's band edges", "program": "VASP 6.6.1, with our DFT code for the band edges and the permittivity, and pydefect 0.10.1 for the correction", "known_error": "Where two crystals' limits differed by 0.75 eV or more, the one with the lower value had reached the higher measured carrier density in 26 of 26 p-type pairs, mostly against three oxides, and 36 of 47 n-type ones, and in wide gaps the limits can be too hopeful by 0.7 eV or more."}, "notes": ["The limits are from vacancies of La, Cu, O and S; interstitial La, Cu, O and S; the antisites O on La, O on Cu, S on La, S on Cu, La on O, La on S, La on Cu, Cu on O, Cu on S and Cu on La. Net charges are in brackets, with any spin. With its electrons paired, each is taken at its usual charges, or, if it has none, at growing charges of both signs, up to one that is too great for it, and beyond 4 only as far as its ions' full charges lead. Unpaired electrons are tried where one of those states has a level for them. A listed state needn't be the defect's stable one anywhere in the gap, and at a high charge may include carriers that the host traps beside it. The supercell has 64 atoms, and its images lie 11.3 Å apart. There, at one mean-value k-point, away from Γ, VASP relaxed 111 defect structures with PBEsol, and then, with r²SCAN, each defect's best at each charge that it held. A relaxation stops, often at its first step in the second functional, once it is predicted to gain under 4 meV more in the first or 8 meV in the second, and that gain is counted. One that runs out of steps may have up to 50 meV left. The size correction (after Kumagai and Oba) uses a static permittivity of 17 to 23 by axis.", "A limit is the Fermi level at which the first of these native defects costs nothing, and says nothing of whether a dopant dissolves or is shallow.", "Aligned by the mean electrostatic potential, HSE06's valence-band top lies 0.67 eV below r²SCAN's, and its conduction-band bottom 0.27 eV above r²SCAN's, whose gap is 1.96 eV with the supercell's settings. HSE06 can make a gap this wide too narrow, and both limits too hopeful. In our tests the limits were up to 0.7 eV too hopeful in main-group oxides and nitrides, and the gaps fell shortest in salts, while those of titanates and a tantalate were about right. The chemical potentials are bounded by the crystal's competing phases, calculated in our DFT code with r²SCAN at 0 K, and by O₂ at 1000 K and 1 bar, with free energies from CODATA and the NIST-JANAF tables. Any lower form of its own formula is ignored.", "The remaining notes are on the crystal's structure and ground state.", "r²SCAN puts Cu's and Ag's filled d levels too high, so such a compound's gap is typically 0.6 to 1.1 eV too narrow, and can close."], "structure": {"origin_choice": 2, "cell": {"a": 3.98, "c": 8.536}, "sites": [["La", "2c", 0.25, 0.25, 0.3515], ["Cu", "2a", 0.75, 0.25, 0], ["O", "2b", 0.75, 0.25, 0.5], ["S", "2c", 0.25, 0.25, 0.8419]], "relaxed_in": "r²SCAN", "starting_structure": "a measured one from the Crystallography Open Database"}, "values": {"host_band_gap_eV": 2.89, "p_type_limit_above_valence_band_eV": -0.33, "n_type_limit_below_conduction_band_eV": 1.93, "growth_for_these_limits": "the best for each doping"}, "ground_state": {"method": "r²SCAN", "program": "our DFT code", "energy_above_hull_meV_per_atom": 0, "magnetic_order": "none"}, "notes_on_the_results": {"notes": ["p-type limit: −0.33 eV, counted from the valence-band top into the gap, and so inside the band. Only with the Fermi level there would the O vacancy (2+) cost nothing. In a gap this wide, the error in that edge leaves it open whether p-type doping is hindered. This is in the growth that favours p-type doping most, with chemical potentials, counted from the elements at 0 K, of −6.11 eV for La, 0.00 eV for Cu, −2.29 eV for O and −0.67 eV for S, in equilibrium with elemental Cu, solid Cu₃S₂ (structure by analogy) and solid La₂O₂(SO₄) from the Materials Project. The limit depends on how stable solid Cu₃S₂ really is, for which only a predicted structure was used.", "In that growth, with the Fermi level at the valence-band top, the formation energies, in the order in which the donors would pin it, are 0.66 eV for the O vacancy (2+), 1.03 eV for the S vacancy (2+), 1.78 eV for Cu on O (3+), 0.90 eV for interstitial Cu (+), 6.18 eV for La on S (5+), 7.36 eV for La on O (5+), 3.08 eV for Cu on O (2+, spin 1/2), 6.48 eV for La on S (4+, spin 1/2), 1.70 eV for Cu on S (+), 3.63 eV for La on Cu (2+), 1.98 eV for the O vacancy (+, spin 1/2), 6.06 eV for interstitial La (3+), 8.31 eV for La on O (4+, spin 1/2), 6.72 eV for La on S (3+), 2.55 eV for the S vacancy (+, spin 1/2), 9.44 eV for La on O (3+), 7.36 eV for interstitial La (2+, spin 1/2), 8.45 eV for La on S (2+, spin 1/2), 4.41 eV for S on La (+), 4.43 eV for Cu on O (+), 5.40 eV for La on Cu (+, spin 1/2), 11.21 eV for La on O (2+, spin 1/2), 10.35 eV for La on S (+, spin 1) and 13.01 eV for La on O (+, spin 1). Around the O vacancy (2+), its 4 nearest La (at first 2.36 Å away) move about 0.2 Å outwards, and its 4 nearest O (at first 2.81 Å away) move about 0.2 Å inwards.", "n-type limit: 1.93 eV, counted from the conduction-band bottom into the gap. With the Fermi level there, the Cu vacancy (−) costs nothing. This is in the growth that favours n-type doping most, with chemical potentials, counted from the elements at 0 K, of −5.14 eV for La, 0.00 eV for Cu, −3.09 eV for O and −0.84 eV for S, in equilibrium with elemental Cu, solid La₂O₂S from the Materials Project and solid LaCuS₂ from our own calculations.", "In that growth, with the Fermi level at the conduction-band bottom, the formation energies, in the order in which the acceptors would pin it, are −1.93 eV for the Cu vacancy (−), −2.31 eV for the La vacancy (3−), −1.88 eV for O on Cu (3−), −1.74 eV for S on La (5−), −0.67 eV for Cu on La (2−), −0.95 eV for S on La (4−, spin 1/2), −0.36 eV for O on Cu (2−, spin 1/2), −0.45 eV for S on La (3−), −0.14 eV for interstitial O (2−), −0.20 eV for O on La (5−), 0.62 eV for O on La (4−, spin 1/2), 0.56 eV for interstitial S (2−), 0.30 eV for Cu on La (−, spin 1/2), 1.66 eV for Cu on S (4−, spin 1/2), 0.45 eV for O on Cu (−), 1.78 eV for Cu on S (3−), 1.95 eV for O on La (3−), 1.47 eV for the S vacancy (2−), 1.92 eV for Cu on S (2−, spin 1/2), 1.46 eV for interstitial O (−, spin 1/2), 1.89 eV for the S vacancy (−, spin 1/2), 1.93 eV for interstitial S (−, spin 1/2), 2.20 eV for Cu on S (−), 3.04 eV for S on La (−), 10.44 eV for La on S (3−), 12.90 eV for La on O (3−), 10.45 eV for La on S (2−, spin 1/2), 12.99 eV for La on O (2−, spin 1/2), 10.91 eV for La on S (−, spin 1) and 14.30 eV for La on O (−). For a lower form of O on La (5−) there is only a rough estimate from PBEsol, by which it would pin the Fermi level later. Around the Cu vacancy (−), its 4 nearest S (at first 2.40 Å away) move about 0.05 Å outwards, and its 4 nearest Cu (at first 2.81 Å away) move about 0.05 Å inwards.", "O on La (+), O on Cu (+), S on La (3+), S on La (2+), S on Cu (3+), S on Cu (+), S on Cu (2+), Cu on S (3+), Cu on S (2+) and O on La (−) are left out, since each doesn't hold that charge here, and takes electrons from the valence band or from distant atoms. Cu on O (−) is left out, since it doesn't hold that charge here, and gives electrons to the conduction band or to distant atoms. Whether a defect holds a charge was tested only in PBEsol or r²SCAN, so a state that is left out might be held with the Fermi level between r²SCAN's band edge and HSE06's. The p-type limit lies beyond r²SCAN's own band edge, so such a state could pin the Fermi level sooner. One of the runs for each of La on O (−) and La on O (2−, spin 1/2) gave no usable energy, so a cheaper form may have been missed. A hole or an electron in a wide orbital that is made of a band's own states is taken to move with that band's edge from r²SCAN to HSE06. The formation energies above include that change, which is 0.67 eV for the S vacancy (+, spin 1/2) and 1.34 eV for S on La (+)."]}, "run_times": {"this_property": ["Our DFT code, r²SCAN single point (8 atoms, 64 k-points): 6 s on 4 vCPUs (AMD EPYC).", "Our DFT code, HSE06 single point (8 atoms, 64 k-points): 16 s on 16 vCPUs (AMD EPYC).", "Our DFT code, r²SCAN single point with band energies (8 atoms, 128 k-points, bands at 4 k-points): 6 s on 4 vCPUs (AMD EPYC).", "Our DFT code, r²SCAN DFPT Γ-point phonons, permittivity and Born charges with their ground state (8 atoms, 100 k-points, further k-points of its own for the field's response): 33 s on 16 vCPUs (AMD EPYC).", "pydefect, finite-size charge corrections, 169 runs: 2 to 4 s each on 4 vCPUs, summing to 7.9 min.", "Its runs, timed or not, include those on the perfect crystal, and any on an element, but not those behind its hull of competing phases."]}}